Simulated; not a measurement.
{"formula": "Li6Ac2O5(O2)", "space_group": "P-1", "property": "Bader charges", "method": {"name": "r²SCAN, with Bader's analysis of the density", "program": "our DFT code", "known_error": "In our tests on over 100 crystals, our DFT code's and VASP's mean charges of an element differed by 0.01 e in the median, and by about 0.3 e at most, in perchlorates, where our DFT code's match a calculation with all the electrons."}, "notes": ["Sites are numbered by element in the order of the structure's list, and are given only where an element's atoms differ by 0.05 e or more.", "A Bader charge is not an oxidation state: in a salt it's usually smaller, and in an alloy it also counts how the atoms share the space.", "Our own script averages the atoms' charges, and gives any maximum of the density on a bond between two like atoms of a non-metal or metalloid to those atoms.", "The values leave out spin–orbit coupling.", "The remaining notes are on the crystal's structure and ground state.", "The gap in r²SCAN is typically 20 to 30% too narrow, by our tests."], "values": {"mean_charges_e": {"Li": 0.88, "Ac": 2.21, "O": -1.38}, "charges_of_unlike_sites_e": {"O1": -1.61, "O2": -1.58, "O3": -1.6, "O4": -0.85}, "mean_basin_volumes_Å3": {"Li": 3.0, "Ac": 22.1, "O": 16.5}}, "structure": {"cell": {"a": 5.379, "b": 5.994, "c": 6.132, "alpha": 85.61, "beta": 84.58, "gamma": 64.44}, "sites": [["Li", "2i", 0.1476, 0.1606, 0.7753], ["Li", "2i", 0.3194, 0.6776, 0.0801], ["Li", "2i", 0.4803, 0.3473, 0.5968], ["Ac", "2i", 0.1112, 0.2594, 0.2596], ["O", "1a", 0, 0, 0], ["O", "2i", 0.1907, 0.6099, 0.3871], ["O", "2i", 0.3014, 0.3832, 0.8936], ["O", "2i", 0.4104, 0.9463, 0.563]], "relaxed_in": "r²SCAN", "starting_structure": "a calculated one from the Open Quantum Materials Database"}, "ground_state": {"method": "r²SCAN", "program": "our DFT code", "energy_above_hull_meV_per_atom": 40, "magnetic_order": "none"}, "run_times": {"this_property": ["Our DFT code, r²SCAN single point with Bader charges (15 atoms, 240 k-points): 20 s on 16 vCPUs (Intel Xeon)."]}}